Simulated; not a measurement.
{"film": "amorphous InGaZnO₄", "defect": "one F in place of an O", "series": "F atoms in place of O in amorphous InGaZnO₄, from site to site", "method": "Plane-wave PAW DFT in our DFT code, at the one k-point (¼, ¼, ¼) and at the film's own fixed lattice. r²SCAN found the structures, with the middle of a smooth cutoff at 330 eV in the searches and then at 540 eV. HSE06, DD-PBE0 and HISS are single points at those structures, at 510 eV. DD-PBE0 has 1/ε∞ = 0.276 of exact exchange, by the film's calculated ε∞, and HISS is a double range-separated hybrid. An even number of electrons was relaxed without spin, and then tested for a lower magnetic state in r²SCAN, but not in the hybrids. \"HSE06, relaxed\" is no single point, but has each structure converged again in HSE06. At each charge DFT relaxed starting structures about the site. Where a first round of those gave a form of the wanted sort, with an even number of electrons, a learned potential proposed more. The lowest form of that sort was taken, which needn't be the lowest in the cell. Where hops were searched, it then settled, step by step, into any lower minimum that it reaches with its charge kept, either over less than 0.2 eV or, if that minimum is no hop away, by a way no higher than its lowest hop. The film wasn't annealed about it. At +1 it's the ion F⁻ at the chosen O's site, or within 2.5 Å of it. At −1, r²SCAN searched for a form that traps two further electrons on metals, of which one lies within 4.2 Å of that site or of the ion. Where there is none, or the level (+1/−1) lies over the conduction edge, it's a shallow donor as far as this search shows, and any such trap is at most metastable. Its starts had the ion at or beside its site, so that form and level are for an ion that has had no time to diffuse away. Parting into a neutral vacancy and a distant ion is often lower, and is estimated apart, where both were calculated. That adds the vacancy's formation energy to that of the added ion that is its cell's lowest in r²SCAN, with no interaction or barrier. Charge 0 wasn't searched, since all three traps of one electron that we tested gave it to the band in a larger cell. A formation energy has the Fermi level at the same method's conduction edge, counts F from ½F₂ and O from ½O₂ at rest, and has Kumagai and Oba's correction for a charge's images. A level (q/q′) is the Fermi level at which those charges' lowest forms tie. Unless they say otherwise, levels are counted from the same method's conduction edge in the perfect cell, with its atoms at rest, so a positive one is in the band. The valence edge is that cell's highest filled level, and a level under it means that the holes would rather be in the band. Two charges' forms may lie at different places, and what is calculated from both then includes the energy of that move. The edges are from a 2×2×2 mesh through Γ. Electrons that spread over more than a quarter of the atoms are the band's, and give no value. Atoms' charges and spins, lengths and harmonic wavenumbers are r²SCAN's, the last with all but the defect's own atoms held. A free energy adds the ideal gases, those atoms' modes and an O₂'s spin states, less the chosen O's three modes for each O of the film that those atoms include or replace, and no other change in the film's vibrations or edges. To see whether the glass itself had relaxed, each of r²SCAN's forms was undone and relaxed, which can miss a gain. A form one hop away wasn't, and may include one. It's the end of a hop that was recorded, and others may end lower. In, Ga and Zn count as bonded to O, F or N within 2.65, 2.35 and 2.5 Å, and to Cl within 0.35 more. Two anions are bonded within 2.1 Å, or 2.3 with Cl. A metal's count of O leaves out an added O₂. Its bond to O is broken or made if it passes that length by 0.15 Å on both sides. Coordinates are in Å from the middle of the defect's anions, or from the O that has most of a lone hole, as are a form's distances to the chosen site and to other forms. The film's change leaves out any atom that is added or taken out, with its bonds.", "film's_making": "The film is modelled by 8 cubic, periodic and stoichiometric cells of 168 atoms, with no surface and no hydrogen of their own. A learned potential cooled each from a melt, at 10 K/ps from 1,900 to 700 K, at no pressure. r²SCAN relaxed the cells to zero pressure, though a cube keeps a shear stress of about 1 GPa, and aged them: it put a vacancy (neutral, and +2) or a proton at each O, or a hydride beside each metal atom, relaxed, undid that and relaxed again, and kept any form that was over 0.04 eV lower with no O–O or metal–metal bond. A wider search can still find lower ones. A sputtered or ALD film isn't made so, and its structure may differ.", "known_errors": "At 30 sites of ten such defects in three compositions, r²SCAN's search was repeated with up to twice the starts and other random shakes. Of their 55 forms, 51 kept their energy within 0.05 eV. The other four differed by 0.3 to 0.5 eV (20 to 35% of r²SCAN's mean gap), two each way, so a search can miss a lower form. The two that fell were among the five traps beside F or Cl, so the level (+1/−1) may well be too high, there by 0.15 eV. In cells four times as large, relaxed again in r²SCAN at the lower cutoff and with no new search, 55 formation energies moved by 0.13 eV, and 39 levels by 0.12 (root mean squares; both about 9% of that gap). Those of charged added O, of two holes and of two trapped electrons moved by up to 0.5. At the same structures, 16 r²SCAN levels differed in VASP by 0.04 eV, and 47 formation energies by 0.08 (root mean squares; 3 and 6% of that gap). From each method's conduction edge, 27 two-electron levels of added O, and of N, F or Cl in an O's place, lay on average 0.60 eV higher in r²SCAN than in the RPA with G₀W₀'s edge, and 0.42 higher in HSE06 (20 and 14% of G₀W₀'s gap). DD-PBE0's and HISS's differed from the RPA's by 2 and 4% of it (root mean squares).", "lab_check": "No energy or level of this defect in an amorphous film was compared with a measurement, so those and their trends with composition are unchecked. In crystals, the enthalpies of making ZnF₂ and GaF₃ from their metals' oxides and F₂, with O₂ given off, were compared with measured ones, at 298 K and with r²SCAN's harmonic modes. HSE06's were 2.5% off (0.05 eV for each F; a root mean square), within our bar of 0.2 eV, r²SCAN's and DD-PBE0's 3%, and HISS's 6%. In crystalline In₂O₃ and ZnO, r²SCAN's search found no form that traps further electrons. That agrees with measured films of In₂O₃ and (Mg,Zn)O, in which F is a shallow donor, though most of their F gives no carrier. HSE06's gap of amorphous InGaZnO₄ is 21% under measured ones, and DD-PBE0's and HISS's are 8 to 9% over.", "cell": {"atoms": "In24 Ga24 Zn24 O96", "side_Å": 12.96, "film's_density_g/cm³": 5.84}, "site": "cell 4, site 130 (Ga2Zn), an O that was chosen at random, apart from its cell's others", "that_O_in_the_perfect_film": {"its_metals_(and_how_many_O_each_has)": "Ga at 1.93 Å (4 O), Zn at 1.95 Å (5 O), Ga at 1.97 Å (5 O)", "Bader_charge_e": -1.31, "electron's_potential_energy_over_the_mean_at_O_eV": 0.62, "atoms_within_3.5_Å_of_it_xyz": "O 0.00 0.00 0.00; Ga -1.16 -1.03 -1.14; Zn 1.81 0.53 -0.50; Ga -1.32 0.34 1.42; O -2.49 -0.36 0.00; O -0.69 -2.71 -0.48; O -0.15 1.62 2.34; O 2.49 -0.08 1.47; O -1.42 2.67 -0.19; O -1.14 -0.54 -2.94; Ga 1.43 0.70 2.78; O 2.67 -1.32 -1.18; O 1.67 1.01 -2.58; O -1.69 -1.31 2.43; In 1.36 -2.99 -0.82; Zn -0.04 0.97 -3.33; Zn -1.64 -2.85 1.17"}, "cell's_gap_eV": {"r²SCAN": 1.54, "HSE06": 2.65, "DD-PBE0": 3.6, "HISS": 3.55, "HSE06, relaxed": 2.73}, "calculated_static_permittivity_in_the_correction": 13.1, "charges": [{"charge": "+1", "starting_structures": "21", "it_is": "a fluoride ion", "its_anions": [{"atom": "F", "its_metals_(and_how_many_O_each_has)": "Ga at 1.96 Å (4 O), Zn at 1.96 Å (4 O)", "Bader_charge_e": -0.8}], "from_the_chosen_site_Å": 0.7, "film's_change": {"furthest_move": "Ga by 0.46 Å"}, "atoms_within_3.5_Å_xyz": "F 0.00 0.00 0.00; Ga -1.45 -1.18 -0.58; Zn 1.91 0.45 0.01; O -2.45 -0.31 0.75; O 1.58 0.95 -2.02; O -0.78 -2.64 0.32; Zn -0.18 0.85 -2.65; O -1.38 -0.61 -2.35; O 2.55 -1.41 -0.60; O 2.17 -0.20 2.03; Ga -1.84 0.29 2.41; O -1.59 2.62 0.52; In 1.21 -3.05 -0.18; O -0.44 1.44 2.93", "its_own_atoms'_wavenumbers_cm⁻¹": [459, 210, 167], "formation_energy_eV": {"r²SCAN": -1.84, "HSE06": -1.68, "DD-PBE0": -1.32, "HISS": -1.47, "HSE06, relaxed": -1.65}, "of_which_the_images'_correction_in_r²SCAN_eV": 0.11, "to_add_for_a_free_energy_eV": {"against": "1 bar of F₂ and 0.2 bar of O₂", "100 °C": -0.07, "250 °C": -0.1}}, {"charge": "−1", "starting_structures": "47, of which 32 shared their charge with a band, or had no bond to hold it", "it_is": "a fluoride ion, with two electrons trapped near it", "its_anions": [{"atom": "F", "its_metals_(and_how_many_O_each_has)": "Zn at 1.98 Å (4 O), Ga at 1.98 Å (4 O)", "Bader_charge_e": -0.81}], "trapped_electrons": {"in_a_bond_whose_level_is_mixed_with_r²SCAN's_highest_valence_state,_or_lies_under_it": "Ga with 3 O (and gains 0.69 e), Ga with 3 O (and gains 0.55 e)", "closest_of_those_metals": "Ga–Ga at 2.53 Å, against 3.09 in the perfect film"}, "from_the_chosen_site_Å": 0.86, "film's_change": {"furthest_move": "O by 2.47 Å", "move_over_0.5_Å": "2 O and 1 Ga", "bonds_broken": "2 Ga–O", "bonds_made": "1 In–O, 1 Ga–O and 1 Zn–O"}, "atoms_within_3.5_Å_xyz": "F 0.00 0.00 0.00; Zn 1.92 0.44 0.19; Ga -1.48 -1.24 -0.43; Zn -0.17 0.82 -2.36; O -2.42 -0.35 0.92; O 1.62 0.99 -1.83; O -1.40 -0.64 -2.20; O -0.76 -2.65 0.52; O 2.55 -1.40 -0.43; Ga -1.55 0.25 2.54; O -1.50 2.61 0.67; O 2.16 -0.20 2.20; In 1.23 -3.05 0.02", "its_own_atoms'_wavenumbers_cm⁻¹": [446, 216, 172], "trapped_electrons'_Kohn–Sham_level_from_the_conduction_edge_eV": {"HSE06": -1.92, "DD-PBE0": -2.81, "HISS": -2.6, "HSE06, relaxed": -1.93}, "formation_energy_eV": {"r²SCAN": 0.47, "HSE06": 0.32, "DD-PBE0": -0.1, "HISS": 0.01, "HSE06, relaxed": 0.3}, "of_which_the_images'_correction_in_r²SCAN_eV": 0.05, "to_add_for_a_free_energy_eV": {"against": "1 bar of F₂ and 0.2 bar of O₂", "100 °C": -0.07}}], "between_the_charges'_forms_in_r²SCAN_Å": {"+1 and −1": 0.2}, "levels_from_the_conduction_edge_eV": {"(+1/−1)": {"r²SCAN": 1.15, "HSE06": 1.0, "DD-PBE0": 0.61, "HISS": 0.74, "HSE06, relaxed": 0.97}}, "stablest_of_these_charges_at_the_conduction_edge,_before_any_hop": {"r²SCAN": "+1", "HSE06": "+1", "DD-PBE0": "+1", "HISS": "+1", "HSE06, relaxed": "+1"}, "those_methods_agree_on_it": true, "formation_energy_of_this_site's_bare_vacancy,_before_any_settling_elsewhere,_by_charge_eV": {"+2": {"r²SCAN": 2.13, "HSE06": 2.28, "DD-PBE0": 3.09, "HISS": 3.11, "HSE06, relaxed": 2.33}, "0": {"r²SCAN": 3.6, "HSE06": 3.41, "DD-PBE0": 3.46, "HISS": 3.73, "HSE06, relaxed": 3.41}}, "energy_of_filling_it_from_½F₂,_with_electrons_at_the_conduction_edge_eV": {"from charge 0 to +1": {"r²SCAN": -5.44, "HSE06": -5.1, "DD-PBE0": -4.78, "HISS": -5.21, "HSE06, relaxed": -5.06}, "from charge +2 to +1": {"r²SCAN": -3.97, "HSE06": -3.96, "DD-PBE0": -4.41, "HISS": -4.58, "HSE06, relaxed": -3.98}}, "if_it_parts_into_that_vacancy_and_a_distant_ion": {"added_ions_compared_in_this_cell": 4, "formation_energy_of_the_lowest_at_−1_eV": {"r²SCAN": -3.43, "HSE06": -3.41, "DD-PBE0": -3.87, "HISS": -4.14, "HSE06, relaxed": -3.43}, "its_sum_with_the_neutral_vacancy's_eV": {"r²SCAN": 0.16, "HSE06": 0.01, "DD-PBE0": -0.41, "HISS": -0.41, "HSE06, relaxed": -0.02}, "that_sum_over_the_searched_form_at_−1_eV": {"r²SCAN": -0.3, "HSE06": -0.31, "DD-PBE0": -0.31, "HISS": -0.42, "HSE06, relaxed": -0.32}, "level_(+1/−1)_with_that_sum,_from_the_conduction_edge_eV": {"r²SCAN": 1.0, "HSE06": 0.85, "DD-PBE0": 0.45, "HISS": 0.53, "HSE06, relaxed": 0.82}}, "notes": ["At charge −1, the film doesn't go back once the defect is undone, but in r²SCAN stays 0.45 eV over where it began.", "In r²SCAN, HSE06, DD-PBE0, HISS and relaxed HSE06 it's a shallow donor here, unless the ion can leave its site behind, and this form at −1 is at most metastable."], "note_on_the_runs": "A run of rough relaxations has up to four, with the time of all and the steps of the longest.", "run_times": ["rough r²SCAN relaxations of a search, in our DFT code, 30 runs (168 atoms): 55 to 1,789 s each on 4 vCPUs (AMD EPYC, Intel Xeon).", "relaxations with a learned potential, and not DFT (168 atoms): 6 s on one shared H100.", "r²SCAN relaxation and single point, in our DFT code, 3 runs (168 atoms): 178 to 541 s each on 8 vCPUs (AMD EPYC, Intel Xeon).", "single points in HSE06, DD-PBE0, HISS, with the search for lower states, in our DFT code, 2 runs (168 atoms): 41 to 43 s each on one H100.", "HSE06 relaxation and single point, in our DFT code, 2 runs (168 atoms): 23 to 33 s each on one H100.", "r²SCAN force constants by finite differences, in our DFT code, 3 runs (168 atoms): 215 to 505 s each on 8 vCPUs (AMD EPYC, Intel Xeon).", "the molecule F₂ in each method, with its modes, in our DFT code (2 atoms): 120 s on 8 vCPUs (AMD EPYC).", "the molecule O₂ in each method, in our DFT code (2 atoms): 231 s on 8 vCPUs (AMD EPYC).", "r²SCAN relaxation and single point, in our DFT code (168 atoms): 13 s on one H200.", "single points in HSE06, DD-PBE0, HISS, with the search for lower states, in our DFT code (168 atoms): 51 s on one H200.", "HSE06 relaxation and single point, in our DFT code (168 atoms): 25 s on one H200.", "single points in r²SCAN, HSE06, DD-PBE0, HISS, with the search for lower states, in our DFT code (168 atoms): 118 s on one H200.", "single points in HSE06, with the search for lower states, in our DFT code (168 atoms): 38 s on one H200."]}